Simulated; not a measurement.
{"formula": "V4CrPt5", "space_group": "P4/mmm", "property": "magnetic ground state among collinear orders", "method": {"name": "r²SCAN", "program": "dft", "known_error": "On metals of V to Ni other than oxides and halides in our tests, it told rightly whether a magnet has a net moment or is an antiferromagnet in 82 of 96, made strong magnets' net moments 14% too large on average, and gave moments to 13 of 22 that have no magnetic order. Its competing phases and elements may have used any of our builds. Put on one zero, their energies agreed within 0.13 meV per atom in nine of ten, but about one magnetic run in fifty ended in another state."}, "notes": ["The moments are spins alone, and a site's is that within a sphere whose radius is about 0.4 of its atom's shortest bond.", "A label such as V1 counts that element's sites, in the structure's order.", "The values with spin–orbit coupling rest on a further run, with no atom moved and the spins started along c. All the others leave it out.", "r²SCAN puts the magnetic metals Cr, Fe and Co too low in energy beside many of their compounds, so one that has been made can seem unstable, most of all where that element is among its competing phases.", "Plain r²SCAN's moments in the antiferromagnetic metals that we tested were about right where the measured ones are large, but 1 to 2 μB too high where those are about 2 μB or less. Plain r²SCAN also gives moments, small or large, to many metals that have no magnetic order."], "caution": "Some of these results are doubtful; see the notes after them.", "values": {"magnetic_order": "antiferromagnetic", "kind_of_order_is_decided_in_this_method": true, "net_moment_μB_per_formula_unit": 0.0, "site_moments_μB": {"V1": [1.14, -1.14], "V2": [0.94, -0.94], "Cr": [3.14, -3.14]}, "with_spin_orbit": {"sizes_of_spin_moments_μB": {"V": {"from": 0.9, "to": 1.11}, "Cr": 3.13}}, "without_it_on_the_same_k_points": {"sizes_of_spin_moments_μB": {"V": {"from": 0.93, "to": 1.14}, "Cr": 3.14}}, "list_of_orders": [{"order": "the ground state's order (spins opposed in all of the V1–V1 pairs at 2.70 Å, all of the Cr–Cr pairs at 2.70 Å, none of the Cr–V1 pairs at 3.87 Å and all of the V1–V1 pairs at 11.60 Å)", "energy_meV_per_magnetic_atom": -140}, {"order": "spins opposed in all of the V1–V1 pairs at 2.70 Å, all of the Cr–Cr pairs at 2.70 Å, none of the Cr–V1 pairs at 3.87 Å and half of the V1–V1 pairs at 11.60 Å", "energy_meV_per_magnetic_atom": -140}, {"order": "spins opposed in all of the V1–V1 pairs at 2.70 Å, all of the Cr–Cr pairs at 2.70 Å, none of the Cr–V1 pairs at 3.87 Å and none of the V1–V1 pairs at 11.60 Å", "energy_meV_per_magnetic_atom": -136}, {"order": "parallel spins (0.2 μB on V)", "energy_meV_per_magnetic_atom": 0}]}, "structure": {"cell": {"a": 2.714, "c": 19.326}, "sites": [["V", "2g", 0, 0, 0.1998], ["V", "2g", 0, 0, 0.3999], ["Cr", "1a", 0, 0, 0], ["Pt", "1d", 0.5, 0.5, 0.5], ["Pt", "2h", 0.5, 0.5, 0.1022], ["Pt", "2h", 0.5, 0.5, 0.3003]], "relaxed_in": "r²SCAN", "starting_structure": "a calculated one from the Alexandria database"}, "ground_state": {"method": "r²SCAN", "program": "dft", "energy_above_hull_meV_per_atom": 35}, "notes_on_the_results": {"notes": ["By their coarse meshes of k-points, the list's energies can be several meV off.", "Spins are opposed in all of the Cr–Cr pairs at 2.71 Å and in all of the V1–V1 pairs at 2.71 Å.", "This is the lowest state found from ten collinear starts. The list's distances and energies, per V or Cr atom, are from rougher runs with fewer k-points, on the structure relaxed from parallel spins. With the two compared states relaxed and with the full k-points, this state lies 142 meV per V or Cr atom below parallel spins. The list leaves out further states, from −72 up."]}}